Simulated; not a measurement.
{"formula": "Mn5Co6Ga", "space_group": "Cmmm", "property": "magnetocrystalline anisotropy and orbital moments", "method": {"name": "r²SCAN with spin–orbit coupling, in the projected form, by second variation, summed by tetrahedra, without the spins' canting", "program": "dft", "known_error": "On 20 ferromagnetic metals in our tests, given their measured structures and orders, it had the measured easy direction for 16 and the anisotropy constant within a factor of two for 10, but another order can reverse its sign. r²SCAN has no unique form for spins that can tilt. On 60 random magnets with small cells, in the DFT code but with smearing, older PAW data and coarser k-meshes, the spin–orbit part in its multicollinear form, which we trust less, differed from the projected form's by a median of 21%, and had the other sign for 6."}, "notes": ["These values belong to the calculated collinear order, which may well not be the real one, and another order would have others.", "The anisotropy field is 2K/M, the magnetic hardness is √(K/μ₀M²), and the bound on the energy product is for a coercivity as large as that field.", "The anisotropy is for 0 K, and includes the dipolar energy. We haven't tested the orbital moments against measurements.", "An element's sites are numbered as they come in the structure.", "The remaining notes are on the crystal's structure and ground state.", "r²SCAN puts the magnetic metals Cr, Fe and Co too low in energy beside many of their compounds, so one that has been made can seem unstable, most of all where that element is among its competing phases.", "r²SCAN can give a metal moments that are too large, or that the real one lacks, and can choose the wrong order.", "r²SCAN's large moments on Mn made several metals' volumes over 5% too large in our tests."], "values": {"anisotropy_constant_MJ_per_m3": 0.062, "anisotropy_energy_meV_per_magnetic_atom": 0.0048, "easy_axis": "c", "hard_axis": "a", "direction_is_clear_of_the_k_point_error": true, "anisotropy_field_T": 0.091, "magnetic_hardness_parameter": 0.16, "bound_on_the_energy_product_kJ_per_m3": 116, "spin_magnetisation_T": 1.7, "orbital_moments_μB": {"spins along c": {"Mn1": 0.018, "Mn2": 0.014, "Mn3": 0.015, "Co1": 0.012, "Co2": 0.026}, "spins along b": {"Mn1": 0.014, "Mn2": 0.013, "Mn3": 0.016, "Co1": 0.013, "Co2": 0.025}}}, "structure": {"cell": {"a": 4.006, "b": 12.036, "c": 5.69}, "sites": [["Mn", "2a", 0, 0, 0], ["Mn", "4i", 0, 0.333, 0], ["Mn", "4j", 0, 0.3352, 0.5], ["Co", "4l", 0, 0.5, 0.2423], ["Co", "8n", 0, 0.1683, 0.2476], ["Ga", "2d", 0, 0, 0.5]], "relaxed_in": "r²SCAN", "starting_structure": "a calculated one from the Alexandria database"}, "ground_state": {"method": "r²SCAN", "program": "dft", "energy_above_hull_meV_per_atom": 53, "magnetic_order": "ferromagnetic"}, "notes_on_the_results": {"notes": ["Spin–orbit coupling is added to the collinear state by second variation. In r²SCAN the spin moments within atomic spheres are Mn1 2.95, Mn2 2.90, Mn3 3.02, Co1 0.84, Co2 1.13, Ga −0.09 μB. The magnetic atoms are taken to be those of Mn1, Mn2, Mn3, Co1 and Co2.", "The easiest direction is c. Spins along b cost 0.0048 meV per magnetic atom more, and along a, the hardest, 0.0057. The barrier between the first two is K = 0.062 MJ/m³, to within about 0.011 from the k-points and how they are summed.", "In meV per magnetic atom, the energy along b less that along c is made of +0.0017 from spin–orbit coupling in second variation with smearing, +0.0014 from removing the smearing and +0.0016 from the dipolar fields between the atoms (without a sample's shape). Half the change in each element's spin–orbit energy is Mn −0.0027, Co +0.0040, Ga +0.0000. That splits what two elements cause together equally between them, and would add up to the first part if second order were exact. The shares leave out what removing the smearing adds, so they are at best a rough guide to which element causes the anisotropy.", "Orbital moments are means over a site's atoms, projected on orthogonalised (Löwdin) atomic orbitals, in second variation, and positive where parallel to the atom's spin.", "The dipolar part is summed over the spin density of the run without spin–orbit coupling. It leaves out each atom's field on itself, taking an atom to be all the points that lie nearest to it.", "In its projected form, r²SCAN sees the spin density only along the direction that is being tested, so a tilt of the spins away from that direction has no exchange field. Symmetry lets the spins cant when they lie along some of these directions. The projected form leaves out the energy of that canting, which can exceed the whole anisotropy, and reverse its sign.", "The finest k-mesh has 2,592 points. The directions' energies are summed on it by tetrahedra, which have no smearing but converge more slowly with the k-mesh. The density, the spin and orbital moments and the elements' shares have a Gaussian smearing of 0.1 eV. The PAW data and the cutoff, of 561 eV, are the defaults of the DFT code."]}, "run_times": {"this_property": ["r²SCAN single point (12 atoms, 324 k-points, spin-polarised): 21 s on 8 vCPUs (Intel Xeon).", "NumPy and SciPy, dipolar sum over the spin density: 5 s on 8 vCPUs (Intel Xeon).", "r²SCAN single point with force-theorem magnetic anisotropy, continued from the converged state (12 atoms, 324 k-points, 2,592-point k-mesh for the non-self-consistent bands, spin-polarised): 3.7 min on 8 vCPUs (Intel Xeon).", "Together these used 33 vCPU-minutes."]}}